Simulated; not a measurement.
{"formula": "CrRhAl5", "space_group": "P4/mmm", "property": "magnetic ground state among collinear orders", "method": {"name": "r²SCAN", "program": "dft", "known_error": "On metals of V to Ni other than oxides and halides in our tests, it told rightly whether a magnet has a net moment or is an antiferromagnet in 82 of 96, made strong magnets' net moments 14% too large on average, and gave moments to 13 of 22 that have no magnetic order. Its competing phases and elements may have used any of our builds. Put on one zero, their energies agreed within 0.13 meV per atom in nine of ten, but about one magnetic run in fifty ended in another state."}, "notes": ["The moments are spins alone, and a site's is that within a sphere whose radius is about 0.4 of its atom's shortest bond.", "A label such as Al1 counts that element's sites, in the structure's order.", "The polarisation is averaged over about 0.1 eV.", "Moments that are too large can reverse the polarisation's sign, as they do in iron.", "r²SCAN puts the magnetic metals Cr, Fe and Co too low in energy beside many of their compounds, so one that has been made can seem unstable, most of all where that element is among its competing phases.", "In our tests r²SCAN made most magnetic metals' net moments too large, a few by over half. A weak moment can be several times too large, and even a large one may not be real."], "caution": "Some of these results are doubtful; see the notes after them.", "structure": {"cell": {"a": 4.148, "c": 6.389}, "sites": [["Cr", "1a", 0, 0, 0], ["Rh", "1b", 0, 0, 0.5], ["Al", "1c", 0.5, 0.5, 0], ["Al", "4i", 0, 0.5, 0.2841]], "relaxed_in": "r²SCAN", "starting_structure": "a calculated one from the Alexandria database"}, "values": {"magnetic_order": "ferromagnetic", "kind_of_order_is_decided_in_this_method": true, "net_moment_μB_per_formula_unit": 3.17, "magnetisation_T": 0.34, "site_moments_μB": {"Cr": 3.19, "Rh": 0.07, "Al1": -0.04, "Al2": -0.04}, "spin_polarisation_at_fermi_level_percent": 9, "list_of_orders": [{"order": "parallel spins", "energy_meV_per_magnetic_atom": 0}, {"order": "spins opposed in none of the Cr–Cr pairs at 4.16 Å and half at 6.37 Å", "energy_meV_per_magnetic_atom": 16.3}, {"order": "spins opposed in none of the Cr–Cr pairs at 4.16 Å and all at 6.37 Å", "energy_meV_per_magnetic_atom": 29}, {"order": "spins opposed in all of the Cr–Cr pairs at 4.16 Å and none at 6.37 Å", "energy_meV_per_magnetic_atom": 109}]}, "ground_state": {"method": "r²SCAN", "program": "dft", "energy_above_hull_meV_per_atom": 66}, "notes_on_the_results": {"notes": ["By their coarse meshes of k-points, the list's energies can be several meV off.", "This is the lowest state found from seven collinear starts. The list's distances and energies, per Cr, are from rougher runs with fewer k-points, on the structure relaxed from parallel spins. With the two compared states relaxed and with the full k-points, the best other state (spins opposed in none of the pairs at 4.16 Å and all at 6.37 Å) lies 9.3 meV per Cr higher. The list leaves out further states, from +208 up."]}}